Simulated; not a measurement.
{"reaction": "VPhCl3 → VCl3 + Ph", "what": "Loss of Ph from trichloro(phenyl)vanadium as a radical, in the gas", "ligands": {"Ph": "phenyl"}, "about": "Each species is calculated as one uncharged molecule in vacuum, in its lowest form found, whatever its form in a real solid, liquid or vapour. Molecules are chosen to fill series, and some have never been made.", "series": ["Loss of Ph from MPhCl3 as a radical, in the gas", "Loss of X from VCl3X as a radical, in the gas"], "method": {"program": "The DFT code, in Gaussian basis sets, with all electrons and scalar relativity (X2C).", "structures": "Shapes, conformers and spins were searched with the learned potential OrbMol-v2. The lowest few of each spin were then relaxed in PBE0-D3(BJ), which also gave the harmonic vibrations. That used x2c-TZVPPall on C and H, and the energies' basis on other atoms.", "energies": "Single points on those structures, each with a search for lower electronic states, in x2c-TZVPPall (quadruple zeta from K on) with added diffuse functions, and with no counterpoise correction. Open shells are unrestricted, and so is a singlet where that lowers it. Each species has the spin that is lowest in ωB97M-V, which is the main method. ωB97M(2) is a double hybrid. Its second-order term can fail badly for a partly filled d shell, above all in the first row.", "CCSD(T)": "On restricted Hartree–Fock orbitals, in x2c-TZVPPall, plus MP2's change on going to x2c-QZVPPall with added diffuse functions. Hf to Hg instead have cc-pwCVTZ-PP and cc-pwCVQZ-PP, with core potentials. The valence is correlated, with any shells just under it, and the rest is frozen. It isn't extrapolated to a complete basis. Where CCSD(T)'s reference wasn't Hartree–Fock's lowest determinant, both runs of MP2 kept that reference, by maximum overlap. ", "thermal_terms": "An ideal gas at 1 bar, of rigid rotors with PBE0-D3(BJ)'s unscaled harmonic vibrations. The entropy of modes under about 100 cm⁻¹ is damped by Grimme's formula. Only one conformer counts, so entropies and free energies of floppy molecules are rough. All the methods share these terms, and the spin–orbit shift.", "charges_and_bond_orders": "Intrinsic charges and spin populations come from the DFT code's own form of intrinsic atomic orbitals, and bond orders are Wiberg–Mayer indices in similar orbitals.", "spin_orbit_coupling": "Only degenerate radicals' first-order lowering is counted, from their PBE0 orbitals, or for a free atom from the DFT code's built-in PBE atom."}, "check_against_measurements": "This reaction counts as unchecked, as the check had too few cases like it. On 30 measured transition metals' bond enthalpies (nearly all to F, Cl or methyl, and none of them to Zr or Hf), ωB97M-V is off by a mean of 18 kJ/mol (4.8%), and passes the marks that were set beforehand.", "check_of_the_search": "Of 139 random reactions that were searched again, with 2.5 times the effort and other random starts, 0 of 263 species and 2 of 32 saddles came out over 4 kJ/mol lower. The largest fall in a barrier was 41 kJ/mol (13%). The reaction enthalpies moved by a mean of 0.1 kJ/mol (0.04%). That leaves out 1 whose repeat hadn't ended.", "doubts": ["Some of these results are doubtful; see the notes after them."], "products_less_reactants": {"enthalpy_at_298_K_kJ_per_mol": {"ωB97M-V": 199.4, "PBE0-D3(BJ)": 208.0, "r²SCAN-D4": 227.8, "ωB97M(2)": 238.0, "CCSD(T)": 230.5}, "agreement": "The 5 values agree on its sign. They span 39 kJ/mol, or 19% of ωB97M-V's.", "its_parts_kJ_per_mol": {"ωB97M-V electronic energy": 207.9, "spin–orbit shift": -1.0, "PBE0-D3(BJ) zero-point energy": -7.7, "heating to 298 K": 0.2}, "PBE0-D3(BJ)_entropy_at_298_K_J_per_mol_K": 174, "ωB97M-V_Gibbs_energy_at_1_bar_kJ_per_mol": {"298 K": 147, "500 K": 110, "700 K": 74}, "D3(BJ)_dispersion's_part_of_PBE0's_value_kJ_per_mol": 19.2}, "the_broken_bond_in_PBE0-D3(BJ)": {"ligand": "Ph", "distances_Å": {"V–C": 1.962}, "bond_order": 0.94, "relaxed_force_constant_N_per_m": 243, "ligand's_intrinsic_charge_e": -0.14, "ligand's_Bader_charge_e": -0.24, "electronic_energy_to_part_the_unrelaxed_fragments_kJ_per_mol": 246, "their_relaxation_afterwards_kJ_per_mol": {"the rest": -19, "the ligand": -10}}, "ceilings_on_the_rate": {"method": "A rough ceiling, as no path was searched: the equilibrium constant, times the rate at which the two products would rejoin if every collision of hard spheres 5 Å across did so, and at most kT/h. A barrier to rejoining, a change of spin or the need to line up makes the real rate lower, perhaps by powers of ten. It's the forward rate alone, in the high-pressure limit, so a small molecule at a reactor's pressure can be far slower, and a surface far faster. The rates aren't checked against measurements, and an error of 10 kJ/mol changes one 8-fold at 300 °C. The methods share their entropies, whose error can be tenfold too, and isn't in the spread.", "200 °C": {"log10_of_the_rate_per_s": {"ωB97M-V": -3.0, "PBE0-D3(BJ)": -3.9, "r²SCAN-D4": -6.1, "ωB97M(2)": -7.2, "CCSD(T)": -6.4}, "spread_across_methods_in_powers_of_ten": 4.3, "in_ωB97M-V": {"set_by": "the products' parting", "ΔH_kJ_per_mol": 197, "log10_of_the_prefactor_of_exp(−ΔH/RT)_per_s": 18.8}}, "300 °C": {"log10_of_the_rate_per_s": {"ωB97M-V": 0.9, "PBE0-D3(BJ)": 0.1, "r²SCAN-D4": -1.7, "ωB97M(2)": -2.7, "CCSD(T)": -2.0}, "spread_across_methods_in_powers_of_ten": 3.5, "in_ωB97M-V": {"set_by": "the products' parting", "ΔH_kJ_per_mol": 196, "log10_of_the_prefactor_of_exp(−ΔH/RT)_per_s": 18.7}}, "400 °C": {"log10_of_the_rate_per_s": {"ωB97M-V": 3.6, "PBE0-D3(BJ)": 2.9, "r²SCAN-D4": 1.4, "ωB97M(2)": 0.6, "CCSD(T)": 1.2}, "spread_across_methods_in_powers_of_ten": 3.0, "in_ωB97M-V": {"set_by": "the products' parting", "ΔH_kJ_per_mol": 195, "log10_of_the_prefactor_of_exp(−ΔH/RT)_per_s": 18.7}}}, "species": [{"species": "VPhCl3", "name": "trichloro(phenyl)vanadium", "formula": "C6H5Cl3V", "spin": "doublet", "⟨S²⟩_in_ωB97M-V": 0.762, "starts_relaxed": {"by the learned potential": 16, "by DFT, until clearly higher": 1}, "in_PBE0-D3(BJ)": {"bonds_to_the_centre": [{"ligand": "Ph", "count": 1, "distances_Å": {"V–C": 1.962}, "bond_order": 0.94, "relaxed_force_constant_N_per_m": 243, "ligand's_intrinsic_charge_e": -0.14}, {"ligand": "Cl", "count": 3, "distances_Å": {"V–Cl": 2.14}, "bond_order": 0.98, "relaxed_force_constant_N_per_m": 247, "ligand's_intrinsic_charge_e": -0.34}], "angles_degrees": {"C–V–Cl": [103, 105, 109], "Cl–V–Cl": [110, 111, 118]}, "centre's_charge_e": {"intrinsic": 1.19, "Bader": 1.82}, "centre's_intrinsic_spin_population": 1.09, "dipole_moment_D": 3.31, "highest_filled_level_eV": -7.56, "orbital_gap_eV": 3.49, "zero_point_energy_kJ_per_mol": 248.0, "entropy_at_298_K_J_per_mol_K": 455, "strongest_harmonic_infrared_bands_[cm⁻¹,km/mol]": [[402, 96], [481, 123], [512, 142], [701, 43], [1089, 73]], "atoms_Å": "V 0.000 0.000 0.000; C 1.731 -1.800 -1.560; C 2.109 -3.023 -2.093; C 1.333 -4.150 -1.864; C 0.175 -4.063 -1.100; C -0.208 -2.846 -0.567; C 0.566 -1.703 -0.793; H 2.340 -0.924 -1.743; H 3.011 -3.095 -2.689; H 1.631 -5.103 -2.282; H -0.427 -4.946 -0.923; H -1.114 -2.787 0.027; Cl -1.994 0.291 -0.719; Cl 1.269 1.570 -0.741; Cl 0.285 -0.314 2.093"}}, {"species": "VCl3", "name": "vanadium trichloride", "formula": "Cl3V", "spin": "triplet", "⟨S²⟩_in_ωB97M-V": 2.016, "spins_tried": ["singlet", "triplet"], "electronic_energies_of_other_low_spins_over_this_one_kJ_per_mol": {"broken-symmetry singlet (a mixture of spins, with ⟨S²⟩ = 0.93 in ωB97M-V)": {"ωB97M-V": 37.4, "PBE0-D3(BJ)": 37.2, "r²SCAN-D4": 33.5, "ωB97M(2)": 37.1}}, "starts_relaxed": {"by the learned potential": 22, "by DFT, until clearly higher": 10}, "in_PBE0-D3(BJ)": {"bonds_to_the_centre": [{"ligand": "Cl", "count": 1, "distances_Å": {"V–Cl": 2.143}, "bond_order": 0.99, "relaxed_force_constant_N_per_m": 260, "ligand's_intrinsic_charge_e": -0.38}, {"ligand": "Cl", "count": 2, "distances_Å": {"V–Cl": 2.154}, "bond_order": 0.94, "relaxed_force_constant_N_per_m": 244, "ligand's_intrinsic_charge_e": -0.4}], "angles_degrees": {"Cl–V–Cl": [114, 123]}, "centre's_charge_e": {"intrinsic": 1.19, "Bader": 1.69}, "centre's_intrinsic_spin_population": 2.1, "dipole_moment_D": 0.61, "highest_filled_level_eV": -7.94, "orbital_gap_eV": 3.92, "zero_point_energy_kJ_per_mol": 9.8, "entropy_at_298_K_J_per_mol_K": 342, "strongest_harmonic_infrared_bands_[cm⁻¹,km/mol]": [[457, 253], [515, 155]], "atoms_Å": "V 0.000 0.000 0.000; Cl -0.416 1.037 -1.829; Cl -1.446 -0.212 1.583; Cl 1.902 -0.922 0.418"}}, {"species": "Ph", "name": "phenyl radical", "formula": "C6H5", "smiles": "[c]1ccccc1", "spin": "doublet", "⟨S²⟩_in_ωB97M-V": 0.759}], "notes_on_the_results": {"doubts": ["ωB97M-V's reaction energy is 31 kJ/mol below CCSD(T)'s 239 (both electronic), so the main value is unsure.", "The DFT code warned of VCl3 in CCSD(T) (reference not lowest), so that method's value is less sure."]}, "run_times": ["search over shapes, conformers and spins, with the learned potential OrbMol-v2, 3 runs (4 to 15 atoms): 16 to 52 s each on 4 vCPUs (AMD EPYC).", "PBE0-D3(BJ) relaxations and vibrations, in the DFT code (15 atoms): 518 s on 8 vCPUs (AMD EPYC).", "single points in four functionals, with PBE0's charges and bond orders, in the DFT code (15 atoms): 361 s on 8 vCPUs (AMD EPYC).", "PBE0-D3(BJ) relaxations and vibrations, in the DFT code, 2 runs (4 to 11 atoms): 28 to 1,504 s each on 4 vCPUs (AMD EPYC).", "single points in four functionals, with PBE0's charges and bond orders, in the DFT code, 3 runs (4 to 11 atoms): 41 to 135 s each on 4 vCPUs (AMD EPYC).", "CCSD(T) in a triple-zeta basis, and MP2 in a quadruple-zeta one, in the DFT code (15 atoms): 129 s on one H200.", "CCSD(T) in a triple-zeta basis, and MP2 in a quadruple-zeta one, in the DFT code, 2 runs (4 atoms): 138 to 175 s each on 8 vCPUs (AMD EPYC).", "CCSD(T) in a triple-zeta basis, and MP2 in a quadruple-zeta one, in the DFT code (11 atoms): 76 s on 16 vCPUs (AMD EPYC).", "PBE0-D3(BJ) single points of the two unrelaxed fragments, in the DFT code (4 atoms): 26 s on 4 vCPUs (AMD EPYC)."]}